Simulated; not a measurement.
{"formula": "HfZrAs2", "space_group": "P6_3mc", "property": "Bader charges", "method": {"name": "r²SCAN, with Bader's analysis of the density", "program": "our DFT code", "known_error": "In our tests on over 100 crystals, our DFT code's and VASP's mean charges of an element differed by 0.01 e in the median, and by about 0.3 e at most, in perchlorates, where our DFT code's match a calculation with all the electrons."}, "notes": ["Sites are numbered by element in the order of the structure's list, and are given only where an element's atoms differ by 0.05 e or more.", "A Bader charge is not an oxidation state: in a salt it's usually smaller, and in an alloy it also counts how the atoms share the space.", "Our own script averages the atoms' charges, and gives any maximum of the density on a bond between two like atoms of a non-metal or metalloid to those atoms.", "Electrons between the atoms, as in an electride, count as an atom's unless the density has a maximum there.", "The values leave out spin–orbit coupling."], "values": {"mean_charges_e": {"Hf": 1.71, "Zr": 1.63, "As": -1.67}, "charges_of_unlike_sites_e": {"As1": -1.78, "As2": -1.55}, "mean_basin_volumes_Å3": {"Hf": 14.2, "Zr": 14.6, "As": 25.9}}, "structure": {"cell": {"a": 3.812, "c": 12.795}, "sites": [["Hf", "2b", "1/3", "2/3", 0], ["Zr", "2b", "1/3", "2/3", 0.266], ["As", "2a", 0, 0, 0.3852], ["As", "2b", "1/3", "2/3", 0.6308]], "relaxed_in": "r²SCAN", "starting_structure": "a calculated one from the Open Quantum Materials Database"}, "ground_state": {"method": "r²SCAN", "program": "our DFT code", "energy_above_hull_meV_per_atom": 0, "magnetic_order": "none"}, "run_times": {"this_property": ["Our DFT code, r²SCAN single point with Bader charges (8 atoms, 676 k-points): 33 s on 4 vCPUs (AMD EPYC)."]}}